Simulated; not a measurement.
{"formula": "Ca4LaGa5", "space_group": "P4/mmm", "property": "plasma frequency and Fermi velocity", "method": {"name": "r²SCAN", "program": "The DFT code and BoltzTraP2 26.3.1", "known_error": "In our tests on 28 metals, its plasma frequencies missed the measured ones by 13% in the median and were mostly too high, most of all in the magnets Fe and FeSn, at 1.7 and 2.6 times the measured."}, "notes": ["BoltzTraP2 interpolated the bands from 546 irreducible k-points. The sums over the Fermi surface are at 300 K, without spin–orbit coupling. The plasma frequency is Drude's, unscreened. All electrons are taken to have one mean free path λ, which isn't calculated. Correlations that make electrons heavier are left out."], "values": {"plasma_frequency_eV": 5.03, "rms_fermi_velocity_1e5_m_per_s": 7.05, "resistivity_times_mean_free_path_1e-16_ohm_m2": 14.5, "lowest_plasma_frequency_eV": 4.51, "highest_plasma_frequency_eV": 5.27, "resistivity_times_mean_free_path_along_best_axis_1e-16_ohm_m2": 13.4, "resistivity_times_mean_free_path_along_worst_axis_1e-16_ohm_m2": 17.1}, "structure": {"cell": {"a": 3.675, "c": 18.364}, "sites": [["Ca", "2g", 0, 0, 0.2053], ["Ca", "2g", 0, 0, 0.4014], ["La", "1a", 0, 0, 0], ["Ga", "1d", 0.5, 0.5, 0.5], ["Ga", "2h", 0.5, 0.5, 0.1067], ["Ga", "2h", 0.5, 0.5, 0.3023]], "relaxed_in": "r²SCAN", "starting_structure": "a calculated one from the Alexandria database"}, "ground_state": {"method": "r²SCAN", "program": "dft", "energy_above_hull_meV_per_atom": 81, "magnetic_order": "none"}, "notes_on_the_results": {"notes": ["The plasma frequency is 5.27 eV in the ab plane and 4.51 along c, with a root mean square of 5.03. On their own k-mesh, these sums have 0.48 states per eV and atom at the Fermi level.", "The resistivity times λ is 13.4 × 10⁻¹⁶ Ω m² in the ab plane and 17.1 along c, with a harmonic mean of 14.5."]}, "run_times": {"this_property": ["r²SCAN single point with band energies (10 atoms, 256 k-points, bands at 45 k-points): 20 s on 4 vCPUs (AMD EPYC).", "r²SCAN single point with band energies, 6 runs (10 atoms, 256 k-points): from 12 s (bands at 240 k-points) to 45 s (bands at 320 k-points) on 16 vCPUs, summing to 2.0 min.", "BoltzTraP2, band interpolation and Boltzmann transport, 4 runs (10 atoms, 11 bands): from 11 s (45 irreducible k-points) to 12 s (546 irreducible k-points) on 4 vCPUs (AMD EPYC), summing to 46 s.", "Together these used 37 vCPU-minutes."]}}